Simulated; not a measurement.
{"material": "amorphous Ti₀.₇Nb₀.₃O₂.₁₅ on GaAs", "family": "amorphous insulators on silicon, germanium and other cubic channels", "design": {"channel": "GaAs", "host": "Ti", "guest": "Nb", "share": 0.3, "nitrogen": 0}, "what": "one cell of amorphous Ti₀.₇Nb₀.₃O₂.₁₅", "formula": "Nb10Ti23O71", "method": "Quenched from the melt with the learned potential PET-MAD, which also gave the vibrations, and relaxed with its cell in r²SCAN (our DFT code). The gap with vibrations is from one snapshot, so its difference from the gap at rest is noisy. A gap is at Γ. It passes over one filled level for every 20 anions, and up to as many empty ones that are spread over fewer than ten atoms. The optical permittivity is from r²SCAN in VASP.", "check_against_measurements": {"summary": "This method failed its check, against internal photoemission from one group on 12 channels and photoemission from seven groups on silicon. Between channels, a change in the insulator's conduction edge over the channel's valence edge was 0.68 eV off (root mean square), where 0.5 was allowed and predicting no change gives 0.70. A change of insulator was 0.69 eV off for electrons, against 0.64, and 0.87 for holes, against 0.92. Without silica, both were about twice as far off as predicting no change. Against internal photoemission, the conduction edges of insulators other than silica lay 0.5 eV too low on silicon, on average, and 0.5 eV too high on germanium. Barriers for holes were 0.7 eV too high on average, and Al₂O₃'s and HfO₂'s on silicon 0.9 to 2.3 eV too high. Nine of the alloy channels weren't compared, SiGe among them. The channel's gap, which the barrier for electrons subtracts, is unchecked, as are the density, the permittivity and the bonds.", "properties": {}}, "caveats": ["By our own rule, a cell is partly crystallised if its cations' strongest Bragg peak is over half a perfect crystal's. Glassy ones have 0.15 to 0.4 of it, and some lie between.", "The hybrid's gaps of these glasses can miss those of real films by about 2 eV either way. Silica's is 9.9 eV against a measured 8.9 (Afanas'ev and Stesmans, 2000)."], "quench_ps": 13.8, "partly_crystallised": false, "density_g_cm3": 3.148, "optical_permittivity_zz": 4.181, "gap_ev": {"r2scan": 3.429, "hse06": 4.518, "dielectric_dependent_pbe0": 5.182, "dielectric_dependent_pbe0_with_vibrations": 5.015}, "cations": {"Nb": {"anions_around": 5.2, "median_bond_angstrom": 1.929}, "Ti": {"anions_around": 4.957, "median_bond_angstrom": 1.867}}, "largest_force_left_ev_angstrom": 0.941, "structure_from_learned_potential": {"lattice_angstrom": [[12.003, 0.0, 0.0], [0.0, 12.003, 0.0], [0.0, 0.0, 12.003]], "sites_fractional": [["O", 0.8547, 0.7397, 0.0142], ["O", 0.3606, 0.7871, 0.343], ["O", 0.2062, 0.3484, 0.8444], ["O", 0.6882, 0.4316, 0.8995], ["O", 0.7665, 0.4964, 0.6452], ["O", 0.1171, 0.905, 0.9808], ["O", 0.6507, 0.1033, 0.14], ["O", 0.8911, 0.09, 0.0515], ["Ti", 0.6907, 0.7856, 0.0315], ["O", 0.9741, 0.6538, 0.2735], ["Ti", 0.1723, 0.8842, 0.4493], ["O", 0.335, 0.9805, 0.095], ["O", 0.4986, 0.6003, 0.3483], ["Ti", 0.6037, 0.4804, 0.0176], ["Ti", 0.9692, 0.7182, 0.4222], ["O", 0.7298, 0.2952, 0.7245], ["Nb", 0.1081, 0.0588, 0.6526], ["O", 0.2266, 0.9681, 0.3293], ["O", 0.4866, 0.1012, 0.9096], ["O", 0.8592, 0.563, 0.8485], ["Nb", 0.4554, 0.1931, 0.0407], ["Ti", 0.1413, 0.7055, 0.2106], ["Ti", 0.327, 0.9117, 0.2369], ["O", 0.8299, 0.1615, 0.2884], ["O", 0.1727, 0.5602, 0.1801], ["O", 0.3165, 0.9597, 0.8578], ["Ti", 0.4164, 0.6374, 0.6969], ["O", 0.5036, 0.6776, 0.8127], ["O", 0.0373, 0.72, 0.8532], ["O", 0.0393, 0.7265, 0.0933], ["Nb", 0.564, 0.0829, 0.2708], ["O", 0.9585, 0.3899, 0.5359], ["O", 0.7709, 0.3457, 0.4393], ["O", 0.3064, 0.2119, 0.004], ["O", 0.6409, 0.4874, 0.1703], ["O", 0.9007, 0.9158, 0.8955], ["Nb", 0.64, 0.5929, 0.2889], ["O", 0.0973, 0.5233, 0.9452], ["O", 0.8886, 0.7827, 0.6977], ["Nb", 0.8973, 0.6471, 0.1377], ["O", 0.4551, 0.5349, 0.01], ["O", 0.1316, 0.8842, 0.7164], ["O", 0.2822, 0.8706, 0.5477], ["Ti", 0.1682, 0.2579, 0.9586], ["Ti", 0.0022, 0.5522, 0.8246], ["Nb", 0.4848, 0.7549, 0.4218], ["Nb", 0.4705, 0.6833, 0.9667], ["O", 0.5333, 0.7889, 0.063], ["O", 0.8442, 0.7997, 0.4043], ["O", 0.0549, 0.788, 0.5365], ["Ti", 0.8273, 0.4755, 0.51], ["O", 0.7721, 0.1442, 0.5578], ["Ti", 0.7559, 0.8508, 0.2921], ["Ti", 0.7878, 0.4323, 0.7828], ["O", 0.5421, 0.8887, 0.495], ["O", 0.4669, 0.9643, 0.2837], ["O", 0.1245, 0.7644, 0.3526], ["O", 0.8051, 0.1342, 0.8361], ["O", 0.6439, 0.7968, 0.6794], ["O", 0.8889, 0.9337, 0.2384], ["O", 0.4508, 0.1721, 0.1953], ["O", 0.922, 0.5963, 0.4858], ["Ti", 0.7628, 0.8455, 0.7598], ["Nb", 0.9295, 0.0715, 0.8915], ["O", 0.385, 0.4917, 0.723], ["O", 0.561, 0.0982, 0.6877], ["O", 0.6437, 0.6284, 0.9956], ["O", 0.3809, 0.2329, 0.7382], ["O", 0.0656, 0.1587, 0.9124], ["Nb", 0.4183, 0.0828, 0.7693], ["Ti", 0.3005, 0.3672, 0.7276], ["O", 0.5259, 0.322, 0.0229], ["O", 0.9608, 0.399, 0.7702], ["O", 0.4459, 0.9278, 0.7022], ["O", 0.9308, 0.5008, 0.1033], ["O", 0.4602, 0.6758, 0.556], ["O", 0.6214, 0.7623, 0.3304], ["Ti", 0.9985, 0.8119, 0.9605], ["O", 0.2438, 0.7999, 0.1555], ["O", 0.694, 0.9858, 0.3236], ["Ti", 0.0864, 0.479, 0.0833], ["O", 0.6906, 0.8427, 0.8962], ["Ti", 0.033, 0.753, 0.6869], ["O", 0.1158, 0.332, 0.078], ["O", 0.7236, 0.8961, 0.1306], ["O", 0.602, 0.1819, 0.3855], ["O", 0.2651, 0.0578, 0.6855], ["O", 0.0506, 0.5993, 0.687], ["Ti", 0.2703, 0.8929, 0.9898], ["Ti", 0.0484, 0.36, 0.6444], ["Ti", 0.5849, 0.9274, 0.6332], ["Ti", 0.7525, 0.2043, 0.4191], ["O", 0.7565, 0.689, 0.2003], ["Nb", 0.8095, 0.0511, 0.1778], ["O", 0.0913, 0.0041, 0.5104], ["O", 0.2978, 0.7261, 0.7218], ["O", 0.7316, 0.9787, 0.6968], ["O", 0.7264, 0.5459, 0.3999], ["O", 0.3298, 0.7518, 0.9596], ["Ti", 0.7173, 0.1508, 0.6982], ["O", 0.1986, 0.3946, 0.623], ["Ti", 0.2845, 0.8761, 0.7043], ["O", 0.9826, 0.0398, 0.7399], ["O", 0.0771, 0.2102, 0.6372]]}, "structure_after_r2scan": {"lattice_angstrom": [[11.901, -0.594, -0.046], [-0.594, 11.787, 0.408], [-0.046, 0.408, 11.949]], "sites_fractional": [["O", 0.8504, 0.6962, 0.0304], ["O", 0.305, 0.7657, 0.3113], ["O", 0.2852, 0.3577, 0.8408], ["O", 0.6356, 0.4435, 0.919], ["O", 0.728, 0.5107, 0.6697], ["O", 0.1341, 0.8698, 0.9429], ["O", 0.6595, 0.1011, 0.1637], ["O", 0.8823, 0.1339, 0.0517], ["Ti", 0.6978, 0.7714, 0.0068], ["O", 0.006, 0.6333, 0.2955], ["Ti", 0.161, 0.9161, 0.4413], ["O", 0.3655, 0.9886, 0.0621], ["O", 0.4681, 0.5982, 0.3021], ["Ti", 0.5636, 0.4499, 0.0521], ["Ti", 0.971, 0.7214, 0.4172], ["O", 0.716, 0.2889, 0.7565], ["Nb", 0.0939, 0.0567, 0.6678], ["O", 0.2484, 0.9915, 0.3238], ["O", 0.4574, 0.1363, 0.8969], ["O", 0.8706, 0.4793, 0.8635], ["Nb", 0.4175, 0.1602, 0.0523], ["Ti", 0.159, 0.7256, 0.2311], ["Ti", 0.3348, 0.9363, 0.223], ["O", 0.8628, 0.1832, 0.3055], ["O", 0.1921, 0.5836, 0.1909], ["O", 0.3347, 0.9416, 0.8373], ["Ti", 0.4526, 0.6675, 0.6658], ["O", 0.5071, 0.6496, 0.8154], ["O", 0.9858, 0.7095, 0.8461], ["O", 0.0392, 0.7306, 0.11], ["Nb", 0.5723, 0.0602, 0.2998], ["O", 0.9233, 0.4007, 0.6157], ["O", 0.7998, 0.3753, 0.4252], ["O", 0.282, 0.2074, 0.0245], ["O", 0.6234, 0.463, 0.2006], ["O", 0.9208, 0.9252, 0.982], ["Nb", 0.6327, 0.5737, 0.3057], ["O", 0.1153, 0.566, 0.9567], ["O", 0.8693, 0.7794, 0.659], ["Nb", 0.9077, 0.6245, 0.1621], ["O", 0.4338, 0.5137, 0.025], ["O", 0.1287, 0.8669, 0.71], ["O", 0.2697, 0.8822, 0.5342], ["Ti", 0.1704, 0.2943, 0.9359], ["Ti", 0.0126, 0.5439, 0.8404], ["Nb", 0.455, 0.7408, 0.358], ["Nb", 0.4714, 0.67, 0.9595], ["O", 0.5553, 0.8152, 0.9726], ["O", 0.8622, 0.8124, 0.394], ["O", 0.062, 0.7758, 0.5312], ["Ti", 0.808, 0.4773, 0.5432], ["O", 0.7897, 0.1784, 0.567], ["Ti", 0.762, 0.8421, 0.2815], ["Ti", 0.7336, 0.4324, 0.8046], ["O", 0.5511, 0.9788, 0.4615], ["O", 0.4809, 0.8988, 0.2712], ["O", 0.095, 0.8183, 0.3331], ["O", 0.8116, 0.1061, 0.8307], ["O", 0.5875, 0.7972, 0.6518], ["O", 0.8904, 0.9548, 0.219], ["O", 0.436, 0.1011, 0.2177], ["O", 0.8936, 0.6001, 0.4978], ["Ti", 0.7393, 0.8264, 0.7094], ["Nb", 0.9352, 0.0732, 0.9164], ["O", 0.4199, 0.5146, 0.6623], ["O", 0.5725, 0.1029, 0.694], ["O", 0.6181, 0.6298, 0.0392], ["O", 0.4014, 0.2475, 0.6854], ["O", 0.0763, 0.1657, 0.9142], ["Nb", 0.4134, 0.1007, 0.7521], ["Ti", 0.3304, 0.3817, 0.6972], ["O", 0.5102, 0.2936, 0.0712], ["O", 0.0655, 0.3869, 0.8205], ["O", 0.422, 0.9677, 0.656], ["O", 0.9541, 0.4868, 0.1253], ["O", 0.4424, 0.7102, 0.5083], ["O", 0.6229, 0.7485, 0.3361], ["Ti", 0.9955, 0.7971, 0.968], ["O", 0.2296, 0.8433, 0.1375], ["O", 0.7111, 0.9755, 0.3202], ["Ti", 0.1095, 0.498, 0.0934], ["O", 0.7453, 0.8105, 0.8552], ["Ti", 0.0144, 0.746, 0.6817], ["O", 0.1402, 0.3564, 0.0633], ["O", 0.7205, 0.8459, 0.1302], ["O", 0.6264, 0.1884, 0.3754], ["O", 0.2461, 0.0792, 0.7052], ["O", 0.0484, 0.5948, 0.6969], ["Ti", 0.2833, 0.8753, 0.9759], ["Ti", 0.0551, 0.3602, 0.6704], ["Ti", 0.5683, 0.9563, 0.6063], ["Ti", 0.7734, 0.2285, 0.4206], ["O", 0.7815, 0.6483, 0.2512], ["Nb", 0.8194, 0.0828, 0.1945], ["O", 0.0813, 0.0147, 0.519], ["O", 0.3274, 0.7287, 0.708], ["O", 0.7217, 0.9742, 0.6613], ["O", 0.6627, 0.5213, 0.443], ["O", 0.3328, 0.7327, 0.9752], ["Ti", 0.7282, 0.1506, 0.7059], ["O", 0.2017, 0.3981, 0.6205], ["Ti", 0.283, 0.87, 0.6905], ["O", 0.9873, 0.005, 0.7743], ["O", 0.0533, 0.2064, 0.6587]]}, "run_times": ["r²SCAN and HSE06 on the channel's crystal in our DFT code (8 atoms): 46 s on 16 vCPUs (Intel Xeon).", "melt, quench and vibrations of the glass with PET-MAD, 6 runs (104 atoms): 1,478 to 1,916 s each on 4 vCPUs (AMD EPYC).", "r²SCAN relaxation of the glass in our DFT code, 6 runs (104 atoms): 357 to 1,342 s each on 16 vCPUs (AMD EPYC, Intel Xeon).", "levels of the glass in our DFT code, once with HSE06 and twice with dielectric-dependent PBE0, 6 runs (104 atoms): 288 to 648 s each on 16 vCPUs (AMD EPYC).", "melt and quench of the insulator on the channel with PET-MAD, 10 runs (226 atoms): 824 to 3,261 s each on 16 vCPUs (AMD EPYC).", "r²SCAN relaxation of the stack in our DFT code, 10 runs (226 atoms): 227 to 1,166 s each on 16 vCPUs (AMD EPYC, Intel Xeon)."]}